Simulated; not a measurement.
{"formula": "BiSb2Te3", "space_group": "P-3m1", "property": "shifts of the vibrations at Γ with pressure", "method": {"name": "harmonic modes at Γ, from force constants by displacements in r²SCAN+rVV10, in cells with 2% less and more volume, with the shape and atoms relaxed", "program": "The DFT code, with our own scripts for the modes and their slopes", "known_error": "In our only test on a metal, Sb, the slope was nearly twice the measured one, while in 14 insulators without moments, half of 62 measured slopes, all under 10 cm⁻¹ per GPa, were met within 0.4."}, "notes": ["A Grüneisen parameter is −d ln ν/d ln V, and a slope is that times the frequency over the bulk modulus, both at zero pressure and 0 K.", "Under 50 cm⁻¹ neither a Grüneisen parameter nor a slope counts as a value, since a small error in the forces can change them much.", "In our tests, two codes' Grüneisen parameters differed by up to 0.15 for lines above 170 cm⁻¹, and mostly by up to 0.4 for those from 90 to 150, and none under 90 was compared. For a line near 90 cm⁻¹ that pressure softens fast, they were −5.9 and −4.4.", "In our tests on 20 non-magnetic metals in r²SCAN, 1.5 times the k-points along each axis changed the highest line's Grüneisen parameter by 3% or less in 18, and by 10 and 14% in the other two.", "The k-points can move a metal's low modes far: in our tests a denser mesh raised one by half in one metal, and made a large imaginary one real in another.", "The vibrations are calculated without spin–orbit coupling, which can shift them with such heavy atoms."], "caution": "Some of these results are doubtful; see the notes after them.", "structure": {"cell": {"a": 4.34, "c": 24.476}, "sites": [["Bi", "2c", 0, 0, 0.1322], ["Sb", "2d", "1/3", "2/3", 0.2963], ["Sb", "2d", "1/3", "2/3", 0.5309], ["Te", "2c", 0, 0, 0.3647], ["Te", "2d", "1/3", "2/3", 0.061], ["Te", "2d", "1/3", "2/3", 0.7833]], "relaxed_in": "r²SCAN+rVV10", "starting_structure": "a calculated one from the Open Quantum Materials Database"}, "values": {"highest_mode_slope_cm-1_per_GPa": 0.0, "highest_mode_gruneisen_parameter": -0.01, "least_gruneisen_parameter_of_modes_from_50_cm-1": -0.01, "modes": [{"frequency_cm-1": 16, "symmetry": "Eg", "allowed_in": "Raman", "gruneisen_parameter": null, "slope_cm-1_per_GPa": null, "kinetic_energy_and_motion": "Te 42%, Bi 36%, Sb 22%"}, {"frequency_cm-1": 23, "symmetry": "A1g", "allowed_in": "Raman", "gruneisen_parameter": null, "slope_cm-1_per_GPa": null, "kinetic_energy_and_motion": "Te 53%, Bi 29%, Sb 18%"}, {"frequency_cm-1": 29, "symmetry": "Eu", "allowed_in": "infrared", "gruneisen_parameter": null, "slope_cm-1_per_GPa": null, "kinetic_energy_and_motion": "Sb 75%, Bi 20%"}, {"frequency_cm-1": 35, "symmetry": "A2u", "allowed_in": "infrared", "gruneisen_parameter": null, "slope_cm-1_per_GPa": null, "kinetic_energy_and_motion": "Sb 79%"}, {"frequency_cm-1": 42, "symmetry": "Eg", "allowed_in": "Raman", "gruneisen_parameter": null, "slope_cm-1_per_GPa": null, "kinetic_energy_and_motion": "Te 37%, Sb 32%, Bi 31%"}, {"frequency_cm-1": 42, "symmetry": "Eu", "allowed_in": "infrared", "gruneisen_parameter": null, "slope_cm-1_per_GPa": null, "kinetic_energy_and_motion": "Sb 48%, Te 34%, Bi 17%"}, {"frequency_cm-1": 62, "symmetry": "A2u", "allowed_in": "infrared", "gruneisen_parameter": 1.9, "slope_cm-1_per_GPa": 4.1, "kinetic_energy_and_motion": "Te 54%, Sb 28%, Bi 18%"}, {"frequency_cm-1": 63, "symmetry": "A1g", "allowed_in": "Raman", "gruneisen_parameter": 1.6, "slope_cm-1_per_GPa": 3.4, "kinetic_energy_and_motion": "Te 56%, Bi 25%, Sb 19%"}, {"frequency_cm-1": 74, "symmetry": "Eu", "allowed_in": "infrared", "gruneisen_parameter": 1.7, "slope_cm-1_per_GPa": 4.3, "kinetic_energy_and_motion": "Te 58%, Bi 24%, Sb 18%; stretches Sb–Te"}, {"frequency_cm-1": 83, "symmetry": "Eg", "allowed_in": "Raman", "gruneisen_parameter": 2.6, "slope_cm-1_per_GPa": 7.4, "kinetic_energy_and_motion": "Te 67%, Bi 17%, Sb 16%; stretches Sb–Te"}, {"frequency_cm-1": 102, "symmetry": "Eu", "allowed_in": "infrared", "gruneisen_parameter": 0.5, "slope_cm-1_per_GPa": 1.6, "kinetic_energy_and_motion": "Te 95%"}, {"frequency_cm-1": 103, "symmetry": "Eg", "allowed_in": "Raman", "gruneisen_parameter": 0.8, "slope_cm-1_per_GPa": 2.7, "kinetic_energy_and_motion": "Te 91%"}, {"frequency_cm-1": 109, "symmetry": "Eu", "allowed_in": "infrared", "gruneisen_parameter": 0.8, "slope_cm-1_per_GPa": 3.0, "kinetic_energy_and_motion": "Te 61%, Sb 29%; stretches Sb–Te"}, {"frequency_cm-1": 110, "symmetry": "Eg", "allowed_in": "Raman", "gruneisen_parameter": 0.8, "slope_cm-1_per_GPa": 2.8, "kinetic_energy_and_motion": "Te 63%, Sb 25%; stretches Sb–Te"}, {"frequency_cm-1": 111, "symmetry": "A2u", "allowed_in": "infrared", "gruneisen_parameter": 0.4, "slope_cm-1_per_GPa": 1.6, "kinetic_energy_and_motion": "Te 96%; stretches Sb–Te"}, {"frequency_cm-1": 116, "symmetry": "A1g", "allowed_in": "Raman", "gruneisen_parameter": 0.6, "slope_cm-1_per_GPa": 2.5, "kinetic_energy_and_motion": "Te 100%"}, {"frequency_cm-1": 140, "symmetry": "A2u", "allowed_in": "infrared", "gruneisen_parameter": 0.1, "slope_cm-1_per_GPa": 0.7, "kinetic_energy_and_motion": "Te 56%, Bi 38%"}, {"frequency_cm-1": 146, "symmetry": "A1g", "allowed_in": "Raman", "gruneisen_parameter": 0.4, "slope_cm-1_per_GPa": 2.0, "kinetic_energy_and_motion": "Te 54%, Bi 46%"}, {"frequency_cm-1": 150, "symmetry": "Eg", "allowed_in": "Raman", "gruneisen_parameter": 0.2, "slope_cm-1_per_GPa": 1.1, "kinetic_energy_and_motion": "Sb 100%; stretches Sb–Sb"}, {"frequency_cm-1": 161, "symmetry": "A2u", "allowed_in": "infrared", "gruneisen_parameter": 0.3, "slope_cm-1_per_GPa": 1.5, "kinetic_energy_and_motion": "Sb 55%, Te 39%; stretches Sb–Te"}, {"frequency_cm-1": 164, "symmetry": "A1g", "allowed_in": "Raman", "gruneisen_parameter": 0.3, "slope_cm-1_per_GPa": 1.5, "kinetic_energy_and_motion": "Sb 64%, Te 35%; stretches Sb–Te"}, {"frequency_cm-1": 176, "symmetry": "A1g", "allowed_in": "Raman", "gruneisen_parameter": -0.01, "slope_cm-1_per_GPa": 0.0, "kinetic_energy_and_motion": "Sb 98%; stretches Sb–Sb and Sb–Te"}], "bulk_modulus_GPa": 30, "percent_change_of_axes_for_1_percent_of_volume": {"a": 0.15, "c": 0.69}}, "ground_state": {"method": "r²SCAN+rVV10", "program": "dft", "energy_above_hull_meV_per_atom": 7, "magnetic_order": "none"}, "notes_on_the_results": {"notes": ["If it's really a metal, free electrons largely hide the infrared lines.", "The lowest frequency is too near zero to tell whether the crystal would distort, since for such a vibration a real one under 20 cm⁻¹ can't be told from an imaginary one.", "A separate calculation of its harmonic spectrum, by frozen waves, found no imaginary mode at its own wavevectors.", "The remaining notes are on the crystal's structure and ground state.", "The ground state's bands, in r²SCAN+rVV10, touch or overlap only slightly, and that functional can close a real gap.", "Spin–orbit coupling takes the ground state's density of states at the Fermi level from 0.01 to 0.07 per eV per atom."]}, "run_times": {"this_property": ["r²SCAN+rVV10 relaxation in a fixed cell, 7 runs (12 atoms, 144 k-points): from 7 s (1 step) to 20 s (5 steps) on 16 vCPUs (AMD EPYC), summing to 97 s.", "r²SCAN+rVV10 finite-difference Γ-point phonons with their ground state, 3 runs (12 atoms, 288 k-points): 9.1 to 12 min each on 16 vCPUs (AMD EPYC), summing to 31 min.", "Together these used 8.6 vCPU-hours."]}}